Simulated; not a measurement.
{"series": "Co(EtCp)* → Co* + (EtCp)* (EtCp is ethylcyclopentadienyl, C7H9), on the clean faces of conductors", "what_changes": "the face", "about": "These values are gathered from the members' own records, and the series may have further members that aren't given here. A pair of members is compared in the methods that have both. The methods disagree on it if two put it in opposite orders, each by more than any stated margin, and it's otherwise too close to tell if one is within that margin. Signs are counted likewise. A percentage is null where the mean size is within the margin. Agreement between methods doesn't show that they're right.", "quantities": [{"quantity": "the reaction's energy, in eV", "methods_and_checks": ["Plane-wave PAW DFT. rev-vdW-DF2 made the structures and vibrations, from starts that learned potentials proposed, and r²SCAN+rVV10, optB88-vdW and RPBE are single points on those structures. optB88-vdW is close kin to rev-vdW-DF2, so their agreement shows little, and RPBE has no dispersion, so it binds large fragments too weakly. A star marks what is adsorbed. Each fragment is alone in its cell on a clean face, where a film that grows is crowded and rough. Energies are electronic, with no zero-point energy unless they say so. Against 9 binding energies of H, O and small molecules on Ru, Rh and Ir, derived from measurements, the mean absolute error was 0.33 eV (29% of the mean size) in rev-vdW-DF2, 0.49 (43%) in r²SCAN+rVV10, 0.33 (29%) in optB88-vdW and 0.29 (25%) in RPBE. In rev-vdW-DF2, all of them were too strong. RPBE's error is mostly that of NH₃ and two alkanes, which it binds too weakly or not at all. In rev-vdW-DF2, 7 differences between them of over 0.2 eV (0.61 on average) were 25% off, and 100% had the right sign. So rev-vdW-DF2 missed our pass mark (0.2 eV and 25%, with differences under 50% off and 85% right in sign). Trends between faces are barely tested. No measured case had a halogen, a precursor or a large ligand, or was on Mo or a compound. In all 26 whole reactions that were checked against tabulated enthalpies (of metal halides, carbonyls and RuO₄), all four methods put the way from the gaseous precursor to the film too far uphill, by a mean 1.6 to 1.9 eV a molecule (47% to 57% of the mean size). Their spread doesn't show this error, and how it's shared among the steps is unknown."], "members": [{"member": "Co(0001)", "rev-vdW-DF2": 0.21, "r²SCAN+rVV10": 0.21, "optB88-vdW": 0.35, "RPBE": 0.76}, {"member": "CoAl(110)", "note": "Co(EtCp)* has a moment, but r²SCAN+rVV10 would make the whole slab a magnet. So that method ran without spin, and its energy includes rev-vdW-DF2's change with spin, of -0.03 eV. Co* has a moment, but r²SCAN+rVV10 would make the whole slab a magnet. So that method ran without spin, and its energy includes rev-vdW-DF2's change with spin, of -0.68 eV. Co* has a moment in RPBE that differs from rev-vdW-DF2's by over 2 μB, so that energy may include the slab's own magnetism. Co* had the program's warning on its electronic state: unconfirmed state.", "rev-vdW-DF2": 0.71, "optB88-vdW": 0.8, "RPBE": 1.01}, {"member": "CoSi₂(110)", "rev-vdW-DF2": -0.3, "r²SCAN+rVV10": -0.31, "optB88-vdW": -0.13, "RPBE": -0.07}, {"member": "CoSi₂(111)", "rev-vdW-DF2": 1.07, "r²SCAN+rVV10": 0.87, "optB88-vdW": 1.07, "RPBE": 1.13}]}, {"quantity": "the barrier, as the rise from the reactants to the highest of them, the top and the products, in eV", "methods_and_checks": ["Plane-wave PAW DFT. rev-vdW-DF2 made the structures and vibrations, from starts that learned potentials proposed, and r²SCAN+rVV10, optB88-vdW and RPBE are single points on those structures. optB88-vdW is close kin to rev-vdW-DF2, so their agreement shows little, and RPBE has no dispersion, so it binds large fragments too weakly. A star marks what is adsorbed. Each fragment is alone in its cell on a clean face, where a film that grows is crowded and rough. Energies are electronic, with no zero-point energy unless they say so. Against 15 barriers of small molecules on Ru, Rh, Ir and NiAl, derived from measurements (three are those of functionals that match molecular beams, one of them RPBE), the mean absolute error was 0.41 eV (46% of the mean size) in rev-vdW-DF2, 0.50 (55%) in r²SCAN+rVV10, 0.35 (39%) in optB88-vdW and 0.16 (18%) in RPBE. On average rev-vdW-DF2 put the 7 from the gas 0.56 eV (77%) too low, the 5 splittings on the surface 0.29 eV (31%) too low and the 3 recombinations 0.28 eV (22%) too high. In rev-vdW-DF2, 29 differences between them of over 0.2 eV (0.87 on average) were 58% off, and 86% had the right sign. So rev-vdW-DF2 missed our pass mark (0.2 eV and 25%, with differences under 50% off and 85% right in sign). RPBE met it. Trends between faces are barely tested. No measured case had a halogen, a precursor or a large ligand, or was on Mo or a silicide. In all 26 whole reactions that were checked against tabulated enthalpies (of metal halides, carbonyls and RuO₄), all four methods put the way from the gaseous precursor to the film too far uphill, by a mean 1.6 to 1.9 eV a molecule (47% to 57% of the mean size). Their spread doesn't show this error, and how it's shared among the steps is unknown."], "members": [{"member": "Co(0001)", "note": "On a rigid slab the saddle has no imaginary mode, so its lowest one is left out of the rates.", "rev-vdW-DF2": 0.64, "r²SCAN+rVV10": 0.68, "optB88-vdW": 0.76, "RPBE": 1.38}, {"member": "CoAl(110)", "note": "Co(EtCp)* has a moment, but r²SCAN+rVV10 would make the whole slab a magnet. So that method ran without spin, and its energy includes rev-vdW-DF2's change with spin, of -0.03 eV. Co* has a moment, but r²SCAN+rVV10 would make the whole slab a magnet. So that method ran without spin, and its energy includes rev-vdW-DF2's change with spin, of -0.68 eV. Co* has a moment in RPBE that differs from rev-vdW-DF2's by over 2 μB, so that energy may include the slab's own magnetism. Co* had the program's warning on its electronic state: unconfirmed state. The top has a moment, but r²SCAN+rVV10 would make the whole slab a magnet. So that method ran without spin, and its energy includes rev-vdW-DF2's change with spin, of -0.65 eV. The top has a moment in RPBE that differs from rev-vdW-DF2's by over 2 μB, so that energy may include the slab's own magnetism. ", "rev-vdW-DF2": 1.39, "optB88-vdW": 1.5, "RPBE": 1.77}, {"member": "CoSi₂(110)", "rev-vdW-DF2": 0.36, "r²SCAN+rVV10": 0.49, "optB88-vdW": 0.48, "RPBE": 0.59}, {"member": "CoSi₂(111)", "note": "In DFT a rough band between a minimum of the reactants and one of the products showed no saddle above both, so the top is the highest minimum on it.", "rev-vdW-DF2": 1.52, "r²SCAN+rVV10": 1.51, "optB88-vdW": 1.39, "RPBE": 1.47}]}]}